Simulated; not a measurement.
{"material": "Al₀.₅₆₂₅Ga₀.₄₃₇₅As₀.₈₁₂₅Sb₀.₁₈₇₅/Ge on Ge(110)", "family": "junctions between semiconductors of different families", "design": {"substrate": "Ge", "face": "110", "first": "Al0.5625Ga0.4375As0.8125Sb0.1875", "second": "Ge"}, "junction": "Al₀.₅₆₂₅Ga₀.₄₃₇₅As₀.₈₁₂₅Sb₀.₁₈₇₅/Ge on Ge(110)", "substrate": "Ge", "face": "110", "method": "VASP. Each layer is strained to the substrate's lattice and relaxed in r²SCAN+rVV10. Its band edges are HSE06's, plus the shift that spin–orbit coupling gives the valence edge in r²SCAN. A superlattice of the two, relaxed in r²SCAN, lines them up. An alloy's conduction edge is the centre of its lowest unfolded valley. Its valence edge comes from the centre of its cell's three top levels, split again by the standard three-band formula, with its parents' calculated splitting under this strain and the cell's own strength of spin–orbit coupling.", "check_against_measurements": {"summary": "Against 14 measured junctions between families, the barrier for holes missed by 0.38 eV on average and by up to 0.75. Ten have germanium or its tin alloy as one side, six of them from one laboratory, and all ten steps came out too large in size. Only two join a III–V to a II–VI, and both came out about 0.2 eV too small. The other two, with silicon and copper chloride, came out 0.6 eV too small, and silicon-rich layers were left out of these rules after that was seen. Ten were measured on (001), where the offset depends on the interface's make-up, and all were calculated on (110). Barriers for electrons missed by 0.34 on average, their changes were no better than predicting none, and the gaps weren't scored.", "properties": {"barrier for holes": {"bar": "missed, with values 0.38 eV off on average against a bar of 0.34, though its error in a change is 0.17 where predicting no change has 0.49", "least_change_taken_as_resolved": "0.65 eV"}}, "failed": {"barrier for electrons": "an error in a change of 0.34 eV, against a bar of 0.17 and 0.33 for predicting no change"}}, "limits": "The atoms are at rest and the interfaces abrupt. Each layer is taken as coherent and uniform, whether or not it could be grown so. This method's gaps are mostly too small, by up to about 0.3 eV in cubic III–V compounds, 0.5 in cubic II–VI ones and 0.9 in ZnO, so it can close a narrow gap that is really open. Real interfaces between families mix and dope each other, which is left out. Against the centre of the top levels in cells of 256 atoms, in r²SCAN without spin–orbit coupling, an alloy's valence edge was mostly within 0.04 eV, but up to 0.12 too low in alloys of very unlike anions, whose highest, partly localised level lay up to 0.18 above it. The small cell also mixes the valleys, so the conduction edge can lie 0.3 eV above the cell's lowest level, and is then uncertain by about 0.1.", "definition": "A barrier is the step in energy that a carrier meets in passing from the first layer into the second, as the mean of the superlattice's two interfaces. For electrons it is the second layer's conduction edge less the first's, and for holes the first layer's valence edge less the second's.", "barriers_eV": {"HSE06": {"electrons": -0.133, "holes": -0.636}, "HSE06 with spin–orbit coupling": {"electrons": -0.133, "holes": -0.624}}, "alignment_as_calculated": "of type I, with both carriers in the second layer, though its smaller barrier is near enough to zero for the method's error to change the type", "first_layer": {"material": "Al0.5625Ga0.4375As0.8125Sb0.1875", "cell": "one special quasirandom structure of 32 atoms", "unstrained_a_by_Vegards_law_A": 5.749, "mean_strain_in_plane_percent": -1.72, "strain_along_growth_axis_percent": 1.16, "mean_tensile_stress_in_plane_GPa": -2.8, "mean_bond_lengths_A": {"Al–As": 2.443, "Al–Sb": 2.597, "Ga–As": 2.451, "Ga–Sb": 2.569}, "band_gap_eV": {"HSE06": 1.581, "HSE06 with spin–orbit coupling": 1.473}, "HSE06_valleys_above_conduction_edge_eV": {"X": [0.2, 0.16, 0.0], "Δ": [0.25, 0.22, 0.07], "L": [0.61, 0.58, 0.27, 0.26], "Γ": [0.31]}, "splitting_of_top_two_valence_bands_from_its_parents_under_this_strain_eV": 0.123, "small_cells_own_highest_level_above_the_valence_edge_eV": 0.018, "structure_before_relaxing": {"cell_A": [[7.99, 0.0, 0.0], [0.0, 11.3, 0.0], [0.0, 0.0, 8.215]], "symbols": ["Al", "As", "Al", "As", "Al", "Sb", "Ga", "Sb", "Al", "As", "Ga", "As", "Al", "Sb", "Ga", "As", "Al", "As", "Al", "As", "Ga", "As", "Al", "As", "Ga", "As", "Al", "As", "Ga", "As", "Ga", "As"], "positions_A": [[0.0, 0.0, 1.027], [0.0, 1.412, 3.081], [1.998, 2.825, 3.081], [1.998, 4.238, 1.027], [0.0, 0.0, 5.135], [0.0, 1.412, 7.189], [1.998, 2.825, 7.189], [1.998, 4.238, 5.135], [0.0, 5.65, 1.027], [0.0, 7.062, 3.081], [1.998, 8.475, 3.081], [1.998, 9.888, 1.027], [0.0, 5.65, 5.135], [0.0, 7.062, 7.189], [1.998, 8.475, 7.189], [1.998, 9.888, 5.135], [3.995, 0.0, 1.027], [3.995, 1.412, 3.081], [5.993, 2.825, 3.081], [5.993, 4.238, 1.027], [3.995, 0.0, 5.135], [3.995, 1.412, 7.189], [5.993, 2.825, 7.189], [5.993, 4.238, 5.135], [3.995, 5.65, 1.027], [3.995, 7.062, 3.081], [5.993, 8.475, 3.081], [5.993, 9.888, 1.027], [3.995, 5.65, 5.135], [3.995, 7.062, 7.189], [5.993, 8.475, 7.189], [5.993, 9.888, 5.135]]}, "structure_after_relaxing": {"cell_A": [[7.99, 0.0, 0.0], [0.0, 11.3, 0.0], [0.0, 0.0, 8.224]], "symbols": ["Al", "As", "Al", "As", "Al", "Sb", "Ga", "Sb", "Al", "As", "Ga", "As", "Al", "Sb", "Ga", "As", "Al", "As", "Al", "As", "Ga", "As", "Al", "As", "Ga", "As", "Al", "As", "Ga", "As", "Ga", "As"], "positions_A": [[-0.012, -0.093, 1.125], [-0.023, 1.382, 3.067], [2.023, 2.722, 2.993], [2.035, 4.228, 1.071], [0.003, -0.066, 5.04], [-0.013, 1.375, 7.21], [2.095, 2.837, 7.297], [2.019, 4.221, 5.12], [-0.001, 5.583, 1.128], [-0.012, 7.092, 3.055], [2.033, 8.465, 3.084], [2.032, 9.875, 1.059], [-0.114, 5.672, 5.024], [-0.008, 7.065, 7.208], [2.086, 8.559, 7.195], [2.031, 9.874, 5.11], [4.008, 0.006, 1.041], [4.016, 1.36, 3.068], [5.961, 2.814, 3.078], [5.958, 4.224, 1.059], [3.994, 0.027, 5.129], [4.023, 1.374, 7.214], [5.898, 2.925, 7.194], [5.942, 4.224, 5.102], [4.0, 5.69, 1.046], [4.018, 7.075, 3.069], [5.973, 8.495, 3.071], [5.957, 9.876, 1.061], [4.063, 5.768, 5.129], [4.017, 7.088, 7.213], [5.919, 8.584, 7.213], [5.961, 9.876, 5.115]]}}, "second_layer": {"material": "Ge", "cell": "four atoms", "unstrained_a_by_Vegards_law_A": 5.65, "mean_strain_in_plane_percent": 0.0, "strain_along_growth_axis_percent": -0.0, "mean_tensile_stress_in_plane_GPa": -0.1, "mean_bond_lengths_A": {"Ge–Ge": 2.447}, "band_gap_eV": {"HSE06": 0.812, "HSE06 with spin–orbit coupling": 0.716}, "HSE06_valleys_above_conduction_edge_eV": {"L": [-0.0, -0.0, 0.0, 0.0], "Γ": [0.09], "Δ": [0.24, 0.24, 0.24], "X": [0.44, 0.44, 0.44]}, "r2SCAN_splitting_of_top_two_valence_bands_eV": 0.0, "structure_before_relaxing": {"cell_A": [[3.995, 0.0, 0.0], [0.0, 5.65, 0.0], [0.0, 0.0, 3.995]], "symbols": ["Ge", "Ge", "Ge", "Ge"], "positions_A": [[0.0, 0.0, 0.999], [0.0, 1.412, 2.996], [1.998, 2.825, 2.996], [1.998, 4.238, 0.999]]}, "structure_after_relaxing": {"cell_A": [[3.995, 0.0, 0.0], [0.0, 5.65, 0.0], [0.0, 0.0, 3.995]], "symbols": ["Ge", "Ge", "Ge", "Ge"], "positions_A": [[0.0, 0.0, 0.999], [0.0, 1.412, 2.996], [1.998, 2.825, 2.996], [1.998, 4.238, 0.999]]}}, "superlattice_before_relaxing": {"cell_A": [[7.99, 0.0, 0.0], [0.0, 11.3, 0.0], [0.0, 0.0, 32.429]], "symbols": ["Al", "As", "Al", "As", "Al", "Sb", "Ga", "Sb", "Al", "As", "Ga", "As", "Al", "Sb", "Ga", "As", "Al", "As", "Al", "As", "Ga", "As", "Al", "As", "Ga", "As", "Al", "As", "Ga", "As", "Ga", "As", "Al", "As", "Al", "As", "Al", "Sb", "Ga", "Sb", "Al", "As", "Ga", "As", "Al", "Sb", "Ga", "As", "Al", "As", "Al", "As", "Ga", "As", "Al", "As", "Ga", "As", "Al", "As", "Ga", "As", "Ga", "As", "Ge", "Ge", "Ge", "Ge", "Ge", "Ge", "Ge", "Ge", "Ge", "Ge", "Ge", "Ge", "Ge", "Ge", "Ge", "Ge", "Ge", "Ge", "Ge", "Ge", "Ge", "Ge", "Ge", "Ge", "Ge", "Ge", "Ge", "Ge", "Ge", "Ge", "Ge", "Ge", "Ge", "Ge", "Ge", "Ge", "Ge", "Ge", "Ge", "Ge", "Ge", "Ge", "Ge", "Ge", "Ge", "Ge", "Ge", "Ge", "Ge", "Ge", "Ge", "Ge", "Ge", "Ge", "Ge", "Ge", "Ge", "Ge", "Ge", "Ge", "Ge", "Ge", "Ge", "Ge"], "positions_A": [[7.978, 11.207, 1.125], [7.967, 1.382, 3.067], [2.023, 2.722, 2.993], [2.035, 4.228, 1.071], [0.003, 11.234, 5.04], [7.978, 1.375, 7.21], [2.095, 2.837, 7.297], [2.019, 4.221, 5.12], [7.989, 5.583, 1.128], [7.978, 7.092, 3.055], [2.033, 8.465, 3.084], [2.032, 9.875, 1.059], [7.877, 5.672, 5.024], [7.982, 7.065, 7.208], [2.086, 8.559, 7.195], [2.031, 9.874, 5.11], [4.008, 0.006, 1.041], [4.016, 1.36, 3.068], [5.961, 2.814, 3.078], [5.958, 4.224, 1.059], [3.994, 0.027, 5.129], [4.023, 1.374, 7.214], [5.898, 2.925, 7.194], [5.942, 4.224, 5.102], [4.0, 5.69, 1.046], [4.018, 7.075, 3.069], [5.973, 8.495, 3.071], [5.957, 9.876, 1.061], [4.063, 5.768, 5.129], [4.017, 7.088, 7.213], [5.919, 8.584, 7.213], [5.961, 9.876, 5.115], [7.978, 11.207, 9.35], [7.967, 1.382, 11.291], [2.023, 2.722, 11.217], [2.035, 4.228, 9.295], [0.003, 11.234, 13.264], [7.978, 1.375, 15.434], [2.095, 2.837, 15.521], [2.019, 4.221, 13.344], [7.989, 5.583, 9.352], [7.978, 7.092, 11.279], [2.033, 8.465, 11.308], [2.032, 9.875, 9.283], [7.877, 5.672, 13.248], [7.982, 7.065, 15.432], [2.086, 8.559, 15.42], [2.031, 9.874, 13.334], [4.008, 0.006, 9.266], [4.016, 1.36, 11.292], [5.961, 2.814, 11.303], [5.958, 4.224, 9.284], [3.994, 0.027, 13.353], [4.023, 1.374, 15.438], [5.898, 2.925, 15.418], [5.942, 4.224, 13.327], [4.0, 5.69, 9.27], [4.018, 7.075, 11.293], [5.973, 8.495, 11.295], [5.957, 9.876, 9.285], [4.063, 5.768, 13.353], [4.017, 7.088, 15.437], [5.919, 8.584, 15.438], [5.961, 9.876, 13.339], [7.99, 0.0, 17.447], [7.99, 1.412, 19.445], [1.998, 2.825, 19.445], [1.998, 4.238, 17.447], [7.99, 0.0, 21.442], [7.99, 1.412, 23.44], [1.998, 2.825, 23.44], [1.998, 4.238, 21.442], [7.99, 0.0, 25.438], [7.99, 1.412, 27.435], [1.998, 2.825, 27.435], [1.998, 4.238, 25.438], [7.99, 0.0, 29.433], [7.99, 1.412, 31.43], [1.998, 2.825, 31.43], [1.998, 4.238, 29.433], [7.99, 5.65, 17.447], [7.99, 7.062, 19.445], [1.998, 8.475, 19.445], [1.998, 9.888, 17.447], [7.99, 5.65, 21.442], [7.99, 7.062, 23.44], [1.998, 8.475, 23.44], [1.998, 9.888, 21.442], [7.99, 5.65, 25.438], [7.99, 7.062, 27.435], [1.998, 8.475, 27.435], [1.998, 9.888, 25.438], [7.99, 5.65, 29.433], [7.99, 7.062, 31.43], [1.998, 8.475, 31.43], [1.998, 9.888, 29.433], [3.995, 0.0, 17.447], [3.995, 1.412, 19.445], [5.993, 2.825, 19.445], [5.993, 4.238, 17.447], [3.995, 0.0, 21.442], [3.995, 1.412, 23.44], [5.993, 2.825, 23.44], [5.993, 4.238, 21.442], [3.995, 0.0, 25.438], [3.995, 1.412, 27.435], [5.993, 2.825, 27.435], [5.993, 4.238, 25.438], [3.995, 0.0, 29.433], [3.995, 1.412, 31.43], [5.993, 2.825, 31.43], [5.993, 4.238, 29.433], [3.995, 5.65, 17.447], [3.995, 7.062, 19.445], [5.993, 8.475, 19.445], [5.993, 9.888, 17.447], [3.995, 5.65, 21.442], [3.995, 7.062, 23.44], [5.993, 8.475, 23.44], [5.993, 9.888, 21.442], [3.995, 5.65, 25.438], [3.995, 7.062, 27.435], [5.993, 8.475, 27.435], [5.993, 9.888, 25.438], [3.995, 5.65, 29.433], [3.995, 7.062, 31.43], [5.993, 8.475, 31.43], [5.993, 9.888, 29.433]]}, "superlattice_after_relaxing": {"cell_A": [[7.99, 0.0, 0.0], [0.0, 11.3, 0.0], [0.0, 0.0, 32.429]], "symbols": ["Al", "As", "Al", "As", "Al", "Sb", "Ga", "Sb", "Al", "As", "Ga", "As", "Al", "Sb", "Ga", "As", "Al", "As", "Al", "As", "Ga", "As", "Al", "As", "Ga", "As", "Al", "As", "Ga", "As", "Ga", "As", "Al", "As", "Al", "As", "Al", "Sb", "Ga", "Sb", "Al", "As", "Ga", "As", "Al", "Sb", "Ga", "As", "Al", "As", "Al", "As", "Ga", "As", "Al", "As", "Ga", "As", "Al", "As", "Ga", "As", "Ga", "As", "Ge", "Ge", "Ge", "Ge", "Ge", "Ge", "Ge", "Ge", "Ge", "Ge", "Ge", "Ge", "Ge", "Ge", "Ge", "Ge", "Ge", "Ge", "Ge", "Ge", "Ge", "Ge", "Ge", "Ge", "Ge", "Ge", "Ge", "Ge", "Ge", "Ge", "Ge", "Ge", "Ge", "Ge", "Ge", "Ge", "Ge", "Ge", "Ge", "Ge", "Ge", "Ge", "Ge", "Ge", "Ge", "Ge", "Ge", "Ge", "Ge", "Ge", "Ge", "Ge", "Ge", "Ge", "Ge", "Ge", "Ge", "Ge", "Ge", "Ge", "Ge", "Ge", "Ge", "Ge"], "positions_A": [[7.982, 11.248, 1.019], [7.963, 1.294, 3.053], [2.013, 2.631, 2.951], [1.998, 4.171, 1.042], [-0.0, 11.147, 5.02], [7.975, 1.299, 7.183], [2.092, 2.763, 7.256], [2.025, 4.145, 5.071], [7.989, 5.604, 1.04], [7.971, 7.016, 3.043], [2.02, 8.385, 3.087], [1.992, 9.825, 1.078], [7.875, 5.586, 4.999], [7.983, 6.981, 7.183], [2.082, 8.481, 7.173], [2.033, 9.803, 5.098], [4.001, -0.07, 1.028], [4.019, 1.276, 3.061], [5.971, 2.73, 3.072], [5.99, 4.178, 1.08], [3.993, -0.04, 5.124], [4.022, 1.303, 7.202], [5.898, 2.849, 7.167], [5.936, 4.15, 5.083], [3.994, 5.614, 1.028], [4.018, 7.0, 3.06], [5.979, 8.425, 3.056], [5.996, 9.825, 1.037], [4.063, 5.704, 5.12], [4.014, 7.012, 7.203], [5.922, 8.502, 7.188], [5.955, 9.803, 5.096], [7.977, 11.133, 9.326], [7.969, 1.307, 11.27], [2.021, 2.648, 11.18], [2.033, 4.15, 9.258], [0.003, 11.144, 13.234], [7.986, 1.342, 15.386], [2.103, 2.809, 15.542], [2.015, 4.132, 13.317], [7.988, 5.503, 9.33], [7.98, 7.009, 11.26], [2.03, 8.387, 11.261], [2.028, 9.802, 9.249], [7.877, 5.587, 13.231], [7.978, 7.056, 15.386], [2.097, 8.55, 15.399], [2.028, 9.791, 13.275], [4.007, -0.072, 9.243], [4.015, 1.288, 11.263], [5.964, 2.733, 11.252], [5.959, 4.148, 9.247], [3.993, -0.067, 13.311], [4.016, 1.33, 15.377], [5.893, 2.889, 15.371], [5.943, 4.145, 13.261], [3.998, 5.61, 9.251], [4.016, 6.998, 11.266], [5.976, 8.411, 11.254], [5.958, 9.8, 9.253], [4.059, 5.68, 13.319], [4.024, 7.06, 15.375], [5.911, 8.591, 15.437], [5.965, 9.794, 13.286], [7.989, -0.045, 17.579], [7.994, 1.505, 19.47], [2.008, 2.92, 19.49], [2.04, 4.275, 17.464], [7.991, 0.092, 21.468], [7.99, 1.493, 23.47], [1.999, 2.903, 23.477], [1.992, 4.318, 21.487], [7.989, 0.078, 25.463], [7.989, 1.487, 27.458], [1.998, 2.899, 27.466], [1.999, 4.317, 25.472], [7.988, 0.089, 29.461], [7.996, 1.436, 31.494], [1.997, 2.851, 31.399], [1.995, 4.326, 29.453], [7.989, 5.612, 17.553], [7.997, 7.139, 19.464], [2.007, 8.558, 19.452], [2.037, 9.921, 17.419], [7.993, 5.74, 21.472], [7.99, 7.147, 23.468], [1.998, 8.558, 23.464], [1.992, 9.968, 21.458], [7.991, 5.73, 25.461], [7.989, 7.144, 27.454], [1.998, 8.556, 27.476], [2.0, 9.967, 25.47], [7.991, 5.74, 29.45], [7.994, 7.064, 31.496], [1.991, 8.487, 31.437], [1.998, 9.975, 29.479], [4.003, 0.067, 17.502], [3.996, 1.515, 19.471], [5.988, 2.919, 19.451], [5.958, 4.269, 17.409], [3.999, 0.069, 21.45], [3.997, 1.489, 23.451], [5.994, 2.907, 23.466], [6.002, 4.316, 21.462], [3.996, 0.082, 25.455], [3.996, 1.487, 27.458], [5.992, 2.903, 27.476], [5.991, 4.317, 25.471], [3.996, 0.09, 29.466], [3.989, 1.436, 31.506], [5.993, 2.842, 31.433], [5.994, 4.324, 29.477], [4.005, 5.732, 17.478], [3.994, 7.151, 19.468], [5.989, 8.545, 19.468], [5.959, 9.927, 17.458], [3.996, 5.718, 21.456], [3.997, 7.143, 23.452], [5.993, 8.559, 23.467], [6.002, 9.964, 21.463], [3.995, 5.734, 25.457], [3.996, 7.142, 27.46], [5.991, 8.556, 27.471], [5.991, 9.967, 25.469], [3.994, 5.733, 29.46], [3.99, 7.077, 31.502], [5.999, 8.471, 31.416], [5.991, 9.972, 29.472]]}, "run_times": ["r²SCAN+rVV10 relaxation of a strained layer in VASP, 2 runs (4 to 32 atoms): 65 to 1,271 s each on 16 vCPUs (AMD EPYC, Intel Xeon).", "r²SCAN and HSE06 levels of a strained layer in VASP, 2 runs (4 to 32 atoms): 246 to 1,497 s each on 16 vCPUs (AMD EPYC, Intel Xeon).", "r²SCAN levels of a strained layer, without and with spin–orbit coupling, in VASP, 2 runs (4 to 32 atoms): 62 to 493 s each on 16 vCPUs (AMD EPYC, Intel Xeon).", "r²SCAN relaxation of the superlattice in VASP (128 atoms): 2,023 s on 60 vCPUs (Intel Xeon)."]}